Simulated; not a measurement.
{"material": "amorphous Ni₆₄B₃₆", "nominal_atomic_percent": {"B": 36.0, "Ni": 64.0}, "how_its_cells_were_made": "The learned potential PET-MAD-S 1.6 cooled 6 melts of about 100 atoms (starting temperature 2300 to 2600 K) at 63 to 72 K/ps, with its pressure corrected to DFT's, to 45% of their starting temperature, and then to 300 K in a few ps. VASP, in r²SCAN at one k-point, without spin, then relaxed each glass's atoms and volume at 0 K. So fast a quench leaves more disorder than a real glass has, and the composition may really crystallise or unmix.", "cells": 6, "density": {"method": "The volume that VASP's r²SCAN gave after the learned potential's quench.", "known_error": "Against 31 measured amorphous metals it was 3% high on average, and its root-mean-square error in a change was 9%.", "g_per_cm3": 7.81}, "resistivity": {"method": "Calculated by the Kubo–Greenwood formula, in r²SCAN without spin, by our plane-wave PAW DFT code, at 500 eV on a shifted 3×3×3 mesh. The formula's delta function is broadened to a half-width of 0.1 eV at 1/e of its height. The cells' conductivities are averaged over the axes and then over the cells. The structure is VASP's relaxed one, with no thermal motion, so the temperature enters only by the Fermi function. Spin–orbit coupling, localisation beyond the cell, and a real sample's impurities, voids and surfaces are left out.", "known_error": "It narrowly missed our bar on 93 measured amorphous metals with under 40% of Mn, Fe and Co. It was about 10% low on average, and the root-mean-square error of the logarithm was 26% (32% among films), against 53% for one constant. By a split made afterwards, the 71 that are based on transition metals give 21% against 28%, with 83% of clearly different pairs in the right order, where our bar is 85%. All ten that measure over 300 µΩ cm came out at 0.4 to 0.7 of that. Only one of the 93 held nitrogen, and none was a boride or phosphide of an early transition metal.", "numerical_tests": "In tests on other cells, a 4×4×4 mesh moved seven resistivities by −2 to +7%. In PBEsol, 200 atoms moved three glasses' by about 1%, and raised a better conductor's by 19%. Our own sum on VASP's matrix elements agreed within 3% in three cells, in r²SCAN and PBEsol.", "cautions": ["Some of these results are doubtful; see the notes after them."], "at_300_k_microohm_cm": 146.0, "its_standard_error_over_the_cells": 3.0, "by_cell_microohm_cm": {"1": 144.0, "2": 159.0, "3": 140.0, "4": 136.0, "5": 149.0, "6": 154.0}, "at_other_broadenings_microohm_cm": {"0.05 eV": 156.0, "0.2 eV": 141.0, "0.4 eV": 144.0}, "notes_on_the_results": {"cautions": ["In cells 3 and 5, the program found no broadening at which the conductivity is level at 300 K.", "Among the checked alloys that were calculated at 100 to 200 µΩ cm, one constant did as well as this method (22%), so a small difference from another such alloy may not be real."]}}, "thermal_conductivity": {"method": "The electrons' part is from the same Kubo–Greenwood sums, in r²SCAN without spin, by our plane-wave PAW DFT code. The vibrations' part is by the harmonic theory of Allen and Feldman, in r²SCAN without spin, by our plane-wave PAW DFT code. That relaxed the atoms of cells 1 and 2 again, and found the force constants by perturbation theory, at 500 eV and Γ with the levels smeared by 0.2 eV. They were interpolated to 4×4×4 wavevectors, and the theory's delta function was given a standard deviation of 0.85 to 0.87 meV. The structure is frozen at every temperature. Anharmonicity and the long free paths of sound waves are left out.", "known_error": "It failed our check on 17 totals from laboratories, with a root-mean-square error of the logarithm of 44%, against 42% for a guess from one resistivity for all. Without one paper's three Fe–Sn films, whose values are indirect, those are 27 and 39%. By a split made afterwards, the seven non-magnetic ones, all bulk glasses of Zr or Pd, give 9 and 15%, but are too few to judge by. The electrons' part has the resistivity's error. In five non-magnetic glasses the vibrations' part was 0.4 to 0.8 of what the measured total leaves after the Wiedemann–Franz law. Only room temperature was compared.", "cautions": ["Some of these results are doubtful; see the notes after them."], "total_at_300_k_w_per_m_k": 6.07, "electrons_part_at_300_k_w_per_m_k": 5.15, "their_lorenz_number_v2_per_k2": 2.51e-08, "vibrations_part_at_300_k_w_per_m_k": 0.93, "total_by_temperature_w_per_m_k": {"100 K": 2.28, "150 K": 3.28, "200 K": 4.23, "250 K": 5.16, "300 K": 6.07, "400 K": 7.87, "500 K": 9.64, "600 K": 11.4}, "notes_on_the_results": {"cautions": ["In cells 1 and 2, some interpolated modes away from Γ are imaginary, and are left out."]}}, "thermopower": {"method": "The same Kubo–Greenwood sums, in r²SCAN without spin, by our plane-wave PAW DFT code.", "known_error": "It isn't converged in the mesh or the broadening, and halving or doubling that flipped its sign in about a third of 270 alloys. In three papers' nine glasses, eight of them based on Ca or Ga, its sign was right, and its root-mean-square error was 4 µV/K, against 6 for guessing zero. It didn't follow their changes with composition.", "at_300_k_microvolt_per_k": 3.5, "its_standard_error_over_the_cells": 2.0, "at_other_broadenings_microvolt_per_k": {"0.05 eV": 6.7, "0.2 eV": 2.8}}, "density_of_states": {"method": "Our sums over the same levels, in r²SCAN without spin, by our plane-wave PAW DFT code, each broadened by exp(−x²/s²) with s = 0.15 eV, and counting both spins.", "known_error": "It wasn't checked against measurements. A measured Sommerfeld coefficient is larger than the bare one, by the electrons' coupling to vibrations and spins.", "at_the_fermi_level_per_ev_and_atom": 0.44, "bare_sommerfeld_coefficient_mj_per_k2_and_mole_of_atoms": 1.0, "by_depth_below_the_fermi_level_per_ev_and_atom": {"0.5 eV": 0.83, "1 eV": 1.66, "1.5 eV": 1.72, "2 eV": 1.4, "2.5 eV": 1.28, "3 eV": 1.39, "3.5 eV": 1.28, "4 eV": 0.88, "4.5 eV": 0.88, "5 eV": 0.6, "5.5 eV": 0.43, "6 eV": 0.35, "6.5 eV": 0.3, "7 eV": 0.25, "7.5 eV": 0.15, "8 eV": 0.16}}, "thermodynamics": {"method": "Our harmonic sums over the modes of cells 1 and 2, in r²SCAN without spin, by our plane-wave PAW DFT code, at constant volume and with no part for electrons or spins.", "known_error": "They weren't checked against measurements. They leave out anharmonicity, expansion, the glass transition and the configurational entropy.", "heat_capacity_j_per_g_k": {"100 K": 0.224, "150 K": 0.331, "200 K": 0.404, "250 K": 0.454, "300 K": 0.488, "400 K": 0.53, "500 K": 0.553, "600 K": 0.567}, "vibrational_entropy_at_300_k_j_per_k_and_mole_of_atoms": 22.2, "zero_point_energy_mev_per_atom": 57.6}, "run_times": ["r²SCAN ground state and Kubo–Greenwood sums in our DFT code, 6 runs (100 atoms): 113 to 133 s each on 16 vCPUs (AMD EPYC).", "r²SCAN relaxation, perturbation theory and Allen–Feldman sums in our DFT code, 2 runs (100 atoms): 426 to 569 s each on 16 vCPUs (AMD EPYC)."]}